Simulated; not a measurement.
{"formula": "Lu2O3", "space_group": "P-3m1", "property": "orbital make-up of the electronic states", "method": {"name": "r²SCAN, with Löwdin's projections of the states", "program": "our DFT code", "known_error": "In our tests on 61 crystals, our DFT code and VASP agreed within 0.05 eV on a centre and 1 point on a share nine times in ten, but another choice of orbitals often changes a share by 10 to 60% of itself, and typically moves a centre by 0.1 eV, or by 0.3 for an early metal's d and 0.7 for a metal's p."}, "notes": ["Our DFT code projects the states on free atoms' orbitals, made orthogonal by Löwdin's method, and our own script averages over energy, so counts and shares are approximate.", "A shell's centre is the mean energy of the middle 80% of its filled states, over all its element's atoms, and its marks are the means around their 10% and 90% points. Its count includes its share of the bonds, so a formally empty shell has one too.", "What a shell has below the lowest energy that is counted, as in the 2s bands of N, O and F, is left out, so its count can be short.", "Energies are from the valence-band top, and states are counted down to −12 eV. A shell may have gaps between its marks, so its centre is a mean and needn't be a level. Weight in a distant band can pull a mark far out, and the centre too.", "The shares of the highest filled and the lowest empty state are means over any states that are degenerate with them. Those within 0.3 eV can differ, since a flatter band nearby can outweigh that state.", "The d shell of Lu is wide enough to take in part of the neighbours' states, so its weight in the filled states can be too high.", "r²SCAN puts Lu's filled 4f levels too high, so their centre is too shallow, and their share of the highest filled states can be too high.", "These states are calculated without spin–orbit coupling, which would split Lu 4f.", "The remaining notes are on the crystal's structure and ground state.", "The gap in r²SCAN is typically 20 to 30% too narrow, by our tests."], "caution": "Some of these results are doubtful; see the notes after them.", "values": {"filled_shells": {"Lu 5d": {"electrons_per_atom": 1.2, "centre_eV": -2.85, "lower_mark_eV": -4.1, "upper_mark_eV": -1.1}, "Lu 4f": {"electrons_per_atom": 14.0, "centre_eV": -1.91, "lower_mark_eV": -2.4, "upper_mark_eV": -1.4}, "O 2p": {"electrons_per_atom": 4.9, "centre_eV": -2.22, "lower_mark_eV": -3.8, "upper_mark_eV": -0.6}}, "shares_within_0.3_eV_of_the_valence_band_top_percent": {"O 2p": 79, "Lu 4f": 17, "Lu 5d": 2, "the rest": 2}, "shares_within_0.3_eV_of_the_conduction_band_bottom_percent": {"Lu 5d": 21, "O 2p": 4, "the rest": 75}, "shares_of_the_highest_filled_state_percent": {"O 2p": 87, "Lu 4f": 11, "the rest": 1}, "shares_of_the_lowest_empty_state_percent": {"Lu 5d": 13, "O 2p": 2, "the rest": 85}}, "structure": {"cell": {"a": 3.566, "c": 5.756}, "sites": [["Lu", "2d", "1/3", "2/3", 0.2494], ["O", "1a", 0, 0, 0], ["O", "2d", "1/3", "2/3", 0.6461]], "relaxed_in": "r²SCAN", "starting_structure": "a calculated one from the Materials Project"}, "ground_state": {"method": "r²SCAN", "program": "our DFT code", "energy_above_hull_meV_per_atom": 81, "magnetic_order": "none"}, "notes_on_the_results": {"notes": ["The rest of the states lies in shells that aren't named, such as most elements' outer s, or in no orbital, as between the atoms. At the conduction-band bottom it is so large that the named shells are a poor description. Most metals' empty p shells aren't projected on, so their neighbours' counts and shares take in part of that weight.", "The remaining notes are on the crystal's structure and ground state.", "The crystal lies 81 meV per atom above another structure of this formula, a measured one (COD 1537844) in space group Ia-3."]}, "run_times": {"this_property": ["Our DFT code, r²SCAN single point with density of states (5 atoms, 320 k-points, 3,240-point k-mesh for the density of states): 17 s on 4 vCPUs (AMD EPYC)."]}}